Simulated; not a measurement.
{"formula": "MgMnSiO5", "space_group": "P-1", "property": "magnetic ground state among collinear orders", "method": {"name": "r²SCAN+U (U = 1.7 eV on Mn)", "program": "dft", "known_error": "On oxides and halides with a U in our tests, it told rightly whether a magnet has a net moment or is an antiferromagnet in 158 of 184, missed measured ordered moments by 0.3 μB on average, and gave an order to 10 of 11 that really have none. Its competing phases and elements may have used any of our builds. Put on one zero, their energies agreed within 0.13 meV per atom in nine of ten, but about one magnetic run in fifty ended in another state."}, "notes": ["The moments are spins alone, and a site's is that within a sphere whose radius is about 0.4 of its atom's shortest bond.", "A label such as Mn1 counts that element's sites, in the structure's order.", "In our tests on oxides, the gap in r²SCAN with a U missed measured ones by 0.5 eV on average, and was about as often too wide as too narrow."], "caution": "Some of these results are doubtful; see the notes after them.", "structure": {"cell": {"a": 5.048, "b": 5.313, "c": 6.762, "alpha": 105.61, "beta": 101.2, "gamma": 108.28}, "sites": [["Mg", "2i", 0.3508, 0.7117, 0.2701], ["Mn", "1a", 0, 0, 0], ["Mn", "1b", 0, 0, 0.5], ["Si", "2i", 0.3087, 0.6789, 0.7571], ["O", "2i", 0.0251, 0.6493, 0.8448], ["O", "2i", 0.1037, 0.9349, 0.2507], ["O", "2i", 0.2979, 0.3716, 0.6154], ["O", "2i", 0.3019, 0.8677, 0.5983], ["O", "2i", 0.4007, 0.2081, 0.0374]], "relaxed_in": "r²SCAN+U (U = 1.7 eV on Mn)", "starting_structure": "a calculated one from the Materials Project"}, "values": {"magnetic_order": "antiferromagnetic", "kind_of_order_is_decided_in_this_method": true, "net_moment_μB_per_formula_unit": 0.0, "site_moments_μB": {"Mn1": [2.48, -2.48], "Mn2": [2.51, -2.51]}, "list_of_orders": [{"order": "the ground state's order (spins opposed in all of the Mn1–Mn2 pairs at 3.39 Å, all of the Mn1–Mn1 pairs at 5.05 Å and all at 5.31 Å)", "energy_meV_per_magnetic_atom": -7.1}, {"order": "spins opposed in all of the Mn1–Mn2 pairs at 3.39 Å, none of the Mn1–Mn1 pairs at 5.05 Å and all at 5.31 Å", "energy_meV_per_magnetic_atom": -6.5}, {"order": "spins opposed in all of the Mn1–Mn2 pairs at 3.39 Å, all of the Mn1–Mn1 pairs at 5.05 Å and none at 5.31 Å", "energy_meV_per_magnetic_atom": -5.8}, {"order": "parallel spins", "energy_meV_per_magnetic_atom": 0}]}, "ground_state": {"method": "r²SCAN+U", "program": "dft", "energy_above_hull_meV_per_atom": 62}, "notes_on_the_results": {"notes": ["By their coarse meshes of k-points, the list's energies can be several meV off.", "The crystal's relaxation moved far from the starting structure.", "Spins are opposed in all of the Mn1–Mn2 pairs at 3.38 Å. The spins form alternating (1 −1 2) layers, 2.5 Å apart.", "This is the lowest state found from 13 collinear starts. The list's distances and energies, per Mn, are from rougher runs with fewer k-points, on the structure relaxed from parallel spins. With the two compared states relaxed and with the full k-points, this state lies 8.4 meV per Mn below parallel spins. The list leaves out further states, from −3.3 up."]}}